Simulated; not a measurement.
{"formula": "SrPdPtBi2", "space_group": "P2_1/m", "property": "relaxed structure and formation energy", "method": {"name": "r²SCAN+rVV10", "program": "dft"}, "notes": ["A learned potential took the relaxation's first steps, and DFT finished it. No distortion of lower symmetry was looked for, except any that an order of spins or orbitals brings, so the crystal may be unstable against one.", "The values with spin–orbit coupling rest on a further run, with no atom moved. All the others leave it out. In our tests on four compounds of Pb, formation energies lay 0.12 eV per atom below measured enthalpies on average without the coupling, and 0.03 below with it.", "The hull is built from a list of measured and predicted phases of these elements, in the same method. Most of those were relaxed by a learned potential and then loosely by DFT, which in a few left the potential's cell as it was.", "In our tests the cohesive energies of 22 transition metals missed by 0.4 eV per atom on average, and a compound carries its elements' errors in proportion.", "Without spin–orbit coupling, which lowers free atoms of Tl, Pb, Bi and Po, the cohesive energy is too high.", "The states at the Fermi level are averaged over about 0.1 eV.", "A label such as Bi1 counts that element's sites, in the structure's order.", "Our list of phases has no other structure of this formula, so none was compared."], "structure": {"cell": {"a": 4.883, "b": 4.779, "c": 10.798, "beta": 91.53}, "sites": [["Sr", "2e", 0.2331, 0.25, 0.2381], ["Pd", "2e", 0.811, 0.25, 0.0006], ["Pt", "2e", 0.2479, 0.25, 0.6285], ["Bi", "2e", 0.2941, 0.25, 0.8786], ["Bi", "2e", 0.7457, 0.25, 0.5027]], "relaxed_in": "r²SCAN+rVV10", "before_relaxation": {"source": "a calculated one from the Open Quantum Materials Database", "space_group": "P2_1/m", "cell": {"a": 4.958, "b": 4.845, "c": 10.924, "beta": 92.12}, "sites": [["Sr", "2e", 0.236, 0.25, 0.2372], ["Pd", "2e", 0.8125, 0.25, 0.0009], ["Pt", "2e", 0.2527, 0.25, 0.6296], ["Bi", "2e", 0.294, 0.25, 0.8799], ["Bi", "2e", 0.7468, 0.25, 0.5029]]}}, "values": {"formation_energy_eV_per_atom": -0.635, "energy_above_hull_meV_per_atom": 8, "cohesive_energy_eV_per_atom": 4.16, "band_gap_eV": 0.0, "states_at_fermi_level_per_eV_per_atom": 0.43, "unenhanced_sommerfeld_coefficient_mJ_per_K2_per_mol_of_atoms": 1.02, "density_g_per_cm3": 10.64, "volume_Å3_per_atom": 25.19, "magnetic_order": "none", "formation_energy_with_spin_orbit_eV_per_atom": -0.568, "band_gap_with_spin_orbit_eV": 0.0, "states_at_fermi_level_with_spin_orbit_per_eV_per_atom": 0.46, "dimensions_of_bonding": 3, "is_polar": false, "nearest_neighbours_Å": {"Pt–Bi": 2.7, "Pd–Bi": 2.73, "Sr–Pd": 3.25}, "neighbours": {"Sr": "4 Pd (1 at 3.25, 2 at 3.52 and 1 at 3.86 Å), 8 Bi at 3.58 to 3.77 Å and 4 Pt (2 at 3.67 and 2 at 3.74 Å) [1 more Bi at 3.90 Å]", "Pd": "4 Bi (1 at 2.73, 2 at 2.78 and 1 at 2.82 Å), 2 Pd at 3.02 Å and 4 Sr (1 at 3.25, 2 at 3.52 and 1 at 3.86 Å)", "Pt": "5 Bi at 2.70 to 2.82 Å and 4 Sr (2 at 3.67 and 2 at 3.74 Å)", "Bi1": "1 Pt at 2.70 Å, 4 Pd (1 at 2.73, 2 at 2.78 and 1 at 2.82 Å) and 4 Sr (2 at 3.58 and 2 at 3.71 Å) [1 more Sr at 3.90 Å]", "Bi2": "4 Pt (1 at 2.77, 2 at 2.78 and 1 at 2.82 Å), 4 Bi (2 at 3.39 and 2 at 3.45 Å) and 4 Sr (2 at 3.68, 1 at 3.75 and 1 at 3.77 Å) [distorted cuboctahedron]"}, "lowest_mixture_of_other_formulas": [{"formula": "SrPtBi", "space_group": "Pnma", "share_of_atoms": 0.6, "formation_energy_eV_per_atom": -0.868, "structure_is_from": "Alexandria"}, {"formula": "PdBi", "space_group": "P6_3/mmc", "share_of_atoms": 0.4, "formation_energy_eV_per_atom": -0.306, "structure_is_from": "the Materials Project"}], "energy_above_that_mixture_meV_per_atom": 8}, "notes_on_the_results": {"notes": ["The formation energy is relative to fcc Sr (ferromagnetic in r²SCAN+rVV10, unlike the real metal; the moments lower that metal by about 8 meV per Sr atom), fcc Pd (ferromagnetic in r²SCAN+rVV10, unlike the real metal; the moments lower that metal by about 10 meV per Pd atom), fcc Pt and rhombohedral Bi.", "The relaxed crystal is itself among the listed phases, one from OQMD.", "No lower state came from starting with parallel or opposed spins."], "on_the_method": {"known_error": "On compounds with a large volume per atom in our tests, it missed measured formation enthalpies by 0.06 eV per atom and volumes by 1.7% on average. Its competing phases and elements may have used any of our builds. Put on one zero, their energies agreed within 0.13 meV per atom in nine of ten, but about one magnetic run in fifty ended in another state."}}, "run_times": {"relaxation_and_ground_state": ["The learned potential PET-MAD, first guess at the structure, which DFT may not use (10 atoms): 15 s on 4 vCPUs (AMD EPYC).", "r²SCAN+rVV10 single point, 3 runs (10 atoms): from 13 s (144 k-points, light settings) to 17 s (40 k-points, spin-polarised) on 4 vCPUs (AMD EPYC), summing to 45 s.", "r²SCAN+rVV10 single point, 9 runs: from 8 s (10 atoms, 128 k-points, spin-polarised, light settings) to 25 s (20 atoms, 64 k-points, spin-polarised, light settings) on 16 vCPUs (AMD EPYC), summing to 2.3 min.", "r²SCAN+rVV10 relaxation (10 atoms, 144 k-points, 7 steps): 16 s on 16 vCPUs (AMD EPYC).", "r²SCAN+rVV10 single point with band energies (10 atoms, 168 k-points, bands at 232 k-points): 13 s on 16 vCPUs (AMD EPYC).", "r²SCAN+rVV10 single point with density of states (10 atoms, 72 k-points, 576-point k-mesh for the density of states): 15 s on 16 vCPUs (AMD EPYC).", "r²SCAN+rVV10+SOC single point with density of states (10 atoms, 72 k-points, 576-point k-mesh for the density of states): 47 s on 16 vCPUs (AMD EPYC).", "Together these used 65 vCPU-minutes."]}}